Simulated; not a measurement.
{"material": "amorphous SiO₂/largely crystalline HfO₂ with an oxide layer of 50% Mo and 50% Zr", "family": "dipole layers between amorphous silica and largely crystalline hafnia", "design": {"dopant": "Zr", "codopant": "Mo", "share": 50}, "added_cations_1e14_per_cm2": {"Mo": 3.63, "Zr": 3.63}, "method": "Learned potentials made this structure. NEP89 quenched the two films, and PET-MAD relaxed them, and then, with every mass set to 25 u, melted the middle of the stack at 5000 K, held it at 3200 K for 4.5 ps, cooled it to 1400 K in 9 ps and then to 100 K, and relaxed it. r²SCAN at 500 eV (PAW, Γ point, dipole correction) then relaxed it for up to 12 steps, towards 0.12 eV/Å. Atoms tagged 0 stayed where the potentials put them, and those tagged 2 moved as one body. The undoped stacks' and crystalline oxides' values were calculated beforehand in the DFT code, with the same PAW files. A threshold shift is the vacuum step of a blank, which is the same stack with a layer of HfO₂, less this stack's.", "check_against_measurements": "This method missed its check: for six elements, differences between mean shifts were 0.32 V off, where 0.25 was allowed and predicting no change gives 0.44. That supports a large change's direction, and not its size. The other quantities are unchecked. No measured shift was compared for Mo. No measured shift was compared for Zr.", "limits": "There is no silicon channel, gate metal or fixed charge, and the layer was put at the interface by hand. The potentials have no explicit long-range electrostatics. PET-MAD's energies favour large dipoles more than r²SCAN's do, so it probably exaggerates differences between layers. The slab's free faces can set its gap. The melt's height is fixed by an assumed volume for each oxide, which the added thickness mostly repeats.", "note": "This is one small glass. Its step scatters from glass to glass by 0.6 to 1.2 V, depending on the layer, so only the mean of many is a prediction. A state's shares are as the DFT code divides it among the atoms, and another division would give other shares.", "zero_of_the_shifts": "The blank only adds HfO₂ to HfO₂, which should shift nothing, yet its vacuum step lies 0.26 ± 0.05 V from that of the stack with no layer, for an unknown cause. So the zero of these shifts is unsure by about that much, and those from the blank were mostly more negative than the measured ones. This layer's mean shift is negative from the blank and positive from the stack with no layer, so the calculation doesn't show which way it moves a threshold.", "threshold_shift_of_all_cells_V": {"mean": -0.153, "standard_error": 0.071, "cells": 123, "mean_from_the_stack_with_no_layer": 0.115}, "r2SCAN": {"vacuum_step_hafnia_less_silica_eV": -0.052, "slab_gap_eV": 2.37, "highest_filled_state_shares": {"Si": 0.0, "O": 0.95, "Hf": 0.04, "Zr": 0.0, "Mo": 0.0}, "lowest_empty_state_shares": {"Si": 0.0, "O": 0.37, "Hf": 0.01, "Zr": 0.02, "Mo": 0.6}, "threshold_shift_V": -0.799, "largest_force_left_eV_per_angstrom": 0.116, "dopants": {"Mo": {"effective_coordination_number": 4.31, "oxygen_bond_angstrom": 1.824, "share_of_its_oxygens_on_Si": 0.0, "share_of_its_oxygens_on_Hf": 0.38}, "Zr": {"effective_coordination_number": 4.98, "oxygen_bond_angstrom": 2.066, "share_of_its_oxygens_on_Si": 0.05, "share_of_its_oxygens_on_Hf": 0.63}}, "Si_O_Si_bridges": 48, "oxygens_on_one_Si": 0, "O_O_bonds": 0}, "structure_from_the_learned_potentials": {"cell_angstrom": [10.5, 10.5, 30.0], "elements": "Si O Si O O O O O O Si O O O O Si Si O Si O Si O O O O Si O Si Si O O Si O O Si Si Si O O O Si O Si O O O Si Si Si Si O O O O O O O O O O O Si Si O O Si O O Si O O O O O O O Hf Hf O O Hf O O O Hf O O Hf O Hf O O Hf O Hf O O Hf Hf O O Hf O O Hf O O O O Hf Hf Hf O O O O O Hf O Hf O O O O O O O O Hf Hf O O O Hf Hf Hf O O O O O O Hf Hf O O O O Zr Zr O O O O O Mo O O Zr O O O Zr O O Mo O Mo Mo O O O O", "tags": "0001010000110101000111100111100111110110010100100001100100011101111000111121211111212121212121111122121121212222111221222221121112212212122212221111111111111111111111111111", "positions_angstrom": [[9.522, 5.212, 6.45], [1.116, 10.161, 7.66], [8.882, 2.516, 6.443], [1.505, 9.917, 11.88], [2.77, 6.05, 5.617], [8.189, 2.941, 12.445], [8.828, 3.955, 5.666], [6.67, 3.954, 9.016], [2.35, 8.626, 5.735], [1.227, 9.735, 6.07], [0.414, 7.518, 12.528], [9.137, 5.511, 12.494], [7.623, 1.512, 6.176], [4.584, 8.294, 10.095], [9.323, 7.994, 6.389], [3.386, 4.418, 9.193], [2.025, 3.406, 5.355], [4.542, 7.228, 8.9], [2.175, 1.933, 7.405], [2.682, 0.357, 11.188], [8.577, 1.212, 10.53], [0.77, 1.869, 9.56], [2.214, 1.834, 11.714], [5.944, 7.46, 8.081], [6.15, 8.318, 6.701], [4.078, 10.303, 11.74], [9.409, 7.06, 12.056], [10.282, 8.062, 9.451], [2.764, 0.296, 9.578], [8.635, 5.38, 7.817], [1.447, 2.0, 5.948], [7.395, 9.376, 10.5], [6.183, 2.099, 10.951], [7.242, 9.217, 12.12], [9.197, 4.05, 11.79], [1.295, 2.862, 10.755], [1.71, 0.561, 5.227], [4.267, 3.103, 9.513], [5.799, 8.559, 12.447], [3.375, 7.465, 6.185], [9.518, 6.581, 5.607], [7.539, 1.631, 11.722], [7.717, 8.217, 6.282], [4.235, 5.758, 9.547], [3.365, 7.484, 7.811], [2.111, 4.739, 6.331], [1.569, 8.251, 11.677], [8.258, 4.146, 8.792], [6.875, 0.624, 7.342], [3.033, 4.495, 7.626], [9.944, 7.774, 7.895], [7.354, 0.287, 12.651], [0.169, 3.328, 11.819], [5.924, 9.937, 6.794], [8.842, 2.826, 8.04], [9.926, 9.609, 9.794], [4.935, 7.755, 5.73], [0.576, 4.932, 6.829], [10.242, 9.147, 5.701], [1.301, 7.924, 10.081], [8.484, 10.308, 9.733], [5.804, 2.655, 9.468], [5.98, 1.523, 8.334], [9.374, 7.115, 10.42], [4.416, 8.698, 11.642], [8.927, 4.294, 10.228], [8.364, 8.162, 12.647], [1.67, 0.915, 8.558], [10.326, 1.927, 6.071], [8.086, 10.448, 8.187], [2.071, 4.147, 10.142], [3.083, 7.886, 12.145], [5.501, 3.897, 15.222], [10.25, 9.038, 18.966], [1.399, 4.545, 24.768], [1.322, 10.305, 19.519], [8.404, 5.99, 23.238], [8.698, 10.26, 17.253], [6.669, 9.016, 19.037], [10.16, 7.671, 20.573], [0.165, 2.408, 15.459], [3.15, 3.983, 19.152], [6.647, 2.154, 22.762], [10.096, 2.436, 20.659], [1.392, 2.102, 24.706], [6.674, 6.234, 19.271], [3.148, 3.397, 24.344], [1.424, 6.244, 20.995], [6.649, 3.404, 24.349], [2.699, 0.703, 14.906], [4.902, 9.796, 24.765], [3.17, 2.464, 20.615], [10.146, 7.397, 22.747], [3.14, 7.661, 20.711], [8.377, 1.023, 21.087], [10.174, 1.058, 19.226], [8.408, 10.272, 19.243], [3.204, 0.935, 16.866], [6.652, 10.124, 22.952], [8.405, 9.802, 24.763], [6.641, 2.339, 20.62], [3.152, 4.868, 22.953], [4.776, 6.247, 21.068], [6.701, 7.695, 20.625], [10.148, 10.123, 22.941], [10.124, 3.86, 19.191], [3.147, 2.147, 22.757], [1.335, 8.798, 20.963], [4.902, 0.739, 23.243], [10.152, 8.651, 24.331], [1.4, 0.736, 23.23], [10.141, 2.151, 22.751], [3.192, 6.588, 18.901], [8.271, 3.554, 20.802], [8.518, 6.246, 21.059], [8.4, 2.109, 24.714], [4.902, 5.986, 23.241], [4.977, 3.548, 20.773], [3.153, 8.649, 24.335], [6.662, 7.402, 22.756], [3.155, 7.396, 22.752], [3.154, 10.12, 22.944], [4.896, 4.548, 24.773], [1.459, 1.036, 21.128], [4.933, 8.766, 20.843], [1.401, 7.354, 24.7], [4.859, 1.003, 21.033], [1.36, 4.933, 19.367], [8.392, 5.021, 19.378], [8.412, 7.358, 24.713], [6.651, 4.875, 22.959], [3.062, 9.101, 19.264], [8.4, 0.743, 23.236], [1.401, 5.982, 23.234], [4.906, 5.067, 19.349], [4.895, 2.104, 24.718], [2.844, 5.228, 15.145], [4.907, 7.355, 24.711], [8.401, 4.552, 24.77], [10.151, 4.869, 22.949], [1.403, 3.51, 20.875], [6.657, 8.652, 24.341], [10.147, 3.398, 24.34], [1.403, 9.796, 24.755], [6.679, 1.006, 19.131], [9.253, 7.614, 16.07], [1.941, 3.274, 13.988], [2.956, 8.13, 17.425], [10.247, 9.415, 16.538], [0.042, 10.24, 14.711], [4.288, 7.268, 16.258], [8.458, 8.789, 20.769], [1.607, 10.164, 17.322], [5.214, 6.192, 13.966], [10.082, 6.15, 16.684], [10.143, 6.371, 18.941], [7.668, 2.766, 16.421], [1.118, 1.171, 13.994], [3.053, 1.172, 19.004], [5.05, 1.88, 17.067], [6.605, 3.717, 18.788], [5.034, 10.186, 19.319], [8.661, 5.255, 17.251], [2.484, 2.895, 16.652], [1.352, 3.761, 15.588], [1.127, 4.982, 17.255], [6.126, 3.277, 16.843], [4.527, 5.641, 15.405], [10.471, 5.245, 15.17], [5.193, 5.059, 17.255], [1.092, 7.612, 16.84], [4.313, 9.818, 17.29]]}, "structure_after_r2SCAN": {"cell_angstrom": [10.5, 10.5, 30.0], "elements": "Si O Si O O O O O O Si O O O O Si Si O Si O Si O O O O Si O Si Si O O Si O O Si Si Si O O O Si O Si O O O Si Si Si Si O O O O O O O O O O O Si Si O O Si O O Si O O O O O O O Hf Hf O O Hf O O O Hf O O Hf O Hf O O Hf O Hf O O Hf Hf O O Hf O O Hf O O O O Hf Hf Hf O O O O O Hf O Hf O O O O O O O O Hf Hf O O O Hf Hf Hf O O O O O O Hf Hf O O O O Zr Zr O O O O O Mo O O Zr O O O Zr O O Mo O Mo Mo O O O O", "tags": "0001010000110101000111100111100111110110010100100001100100011101111000111121211111212121212121111122121121212222111221222221121112212212122212221111111111111111111111111111", "positions_angstrom": [[9.522, 5.212, 6.45], [1.116, 10.161, 7.66], [8.882, 2.516, 6.443], [1.51, 9.838, 11.658], [2.77, 6.05, 5.617], [8.2, 2.946, 12.427], [8.828, 3.955, 5.666], [6.67, 3.954, 9.016], [2.35, 8.626, 5.735], [1.227, 9.735, 6.07], [0.431, 7.51, 12.472], [9.155, 5.512, 12.5], [7.623, 1.512, 6.176], [4.575, 8.327, 10.061], [9.323, 7.994, 6.389], [3.391, 4.418, 9.194], [2.025, 3.406, 5.355], [4.542, 7.228, 8.9], [2.175, 1.933, 7.405], [2.673, 0.332, 11.141], [8.594, 1.201, 10.522], [0.77, 1.851, 9.574], [2.241, 1.829, 11.708], [5.944, 7.46, 8.081], [6.15, 8.318, 6.701], [4.063, 10.311, 11.734], [9.415, 7.061, 12.051], [10.268, 8.02, 9.455], [2.829, 0.365, 9.533], [8.635, 5.38, 7.817], [1.447, 2.0, 5.948], [7.39, 9.38, 10.488], [6.203, 2.09, 10.94], [7.248, 9.225, 12.112], [9.212, 4.054, 11.794], [1.296, 2.861, 10.755], [1.71, 0.561, 5.227], [4.277, 3.11, 9.509], [5.795, 8.578, 12.41], [3.375, 7.465, 6.185], [9.518, 6.581, 5.607], [7.561, 1.627, 11.717], [7.717, 8.217, 6.282], [4.233, 5.764, 9.55], [3.365, 7.484, 7.811], [2.111, 4.739, 6.331], [1.592, 8.199, 11.596], [8.258, 4.146, 8.792], [6.875, 0.624, 7.342], [3.033, 4.495, 7.626], [9.944, 7.774, 7.895], [7.353, 0.29, 12.64], [0.197, 3.347, 11.831], [5.924, 9.937, 6.794], [8.842, 2.826, 8.04], [9.93, 9.575, 9.786], [4.935, 7.755, 5.73], [0.576, 4.932, 6.829], [10.242, 9.147, 5.701], [1.295, 7.802, 10.015], [8.498, 10.294, 9.733], [5.81, 2.652, 9.471], [5.98, 1.523, 8.334], [9.338, 7.092, 10.412], [4.413, 8.714, 11.617], [8.949, 4.28, 10.222], [8.399, 8.198, 12.619], [1.67, 0.915, 8.558], [10.326, 1.927, 6.071], [8.086, 10.448, 8.187], [2.069, 4.136, 10.122], [3.104, 7.857, 12.1], [6.417, 4.268, 15.076], [11.198, 9.579, 18.761], [2.364, 5.093, 24.561], [2.278, 10.856, 19.308], [9.369, 6.538, 23.03], [9.583, 10.808, 17.101], [7.615, 9.545, 18.83], [11.12, 8.215, 20.374], [1.351, 2.983, 15.754], [4.115, 4.522, 18.952], [7.612, 2.702, 22.555], [11.066, 2.981, 20.458], [2.357, 2.649, 24.498], [7.643, 6.761, 19.063], [4.113, 3.945, 24.137], [2.391, 6.8, 20.794], [7.614, 3.952, 24.141], [3.541, 1.288, 14.725], [5.867, 10.343, 24.557], [4.132, 3.008, 20.413], [11.111, 7.945, 22.54], [4.103, 8.224, 20.507], [9.348, 1.575, 20.892], [11.13, 1.598, 19.036], [9.357, 10.814, 19.082], [4.138, 1.494, 16.659], [7.617, 10.672, 22.744], [9.37, 10.35, 24.555], [7.608, 2.886, 20.432], [4.117, 5.416, 22.745], [5.75, 6.806, 20.852], [7.652, 8.228, 20.418], [11.114, 10.671, 22.734], [11.109, 4.402, 18.989], [4.112, 2.695, 22.549], [2.296, 9.351, 20.753], [5.867, 1.286, 23.035], [11.117, 9.199, 24.123], [2.365, 1.283, 23.022], [11.106, 2.699, 22.543], [4.16, 7.136, 18.702], [9.238, 4.101, 20.586], [9.492, 6.792, 20.84], [9.365, 2.657, 24.507], [5.867, 6.534, 23.034], [5.95, 4.105, 20.576], [4.118, 9.197, 24.127], [7.627, 7.95, 22.548], [4.12, 7.943, 22.545], [4.119, 10.668, 22.737], [5.861, 5.095, 24.565], [2.438, 1.588, 20.912], [5.892, 9.329, 20.629], [2.366, 7.902, 24.493], [5.798, 1.552, 20.802], [2.33, 5.481, 19.19], [9.372, 5.56, 19.164], [9.377, 7.906, 24.506], [7.616, 5.422, 22.752], [4.023, 9.652, 19.047], [9.365, 1.29, 23.029], [2.366, 6.529, 23.026], [5.871, 5.607, 19.152], [5.86, 2.652, 24.511], [3.919, 5.714, 14.699], [5.872, 7.903, 24.504], [9.366, 5.1, 24.562], [11.116, 5.416, 22.741], [2.373, 4.066, 20.686], [7.622, 9.2, 24.133], [11.112, 3.946, 24.133], [2.368, 10.343, 24.548], [7.647, 1.538, 18.963], [10.154, 8.158, 15.927], [2.456, 3.89, 13.725], [3.904, 8.662, 17.212], [11.136, 9.96, 16.412], [0.793, 10.833, 14.611], [5.181, 7.694, 16.059], [9.408, 9.326, 20.578], [2.531, 10.736, 17.125], [6.525, 6.607, 13.969], [11.04, 6.714, 16.48], [11.124, 6.909, 18.731], [8.644, 3.23, 16.218], [1.861, 1.854, 14.064], [3.966, 1.743, 18.763], [6.064, 2.295, 16.965], [7.574, 4.229, 18.584], [6.0, 10.734, 19.095], [9.654, 5.759, 17.049], [3.818, 3.583, 16.246], [2.453, 4.398, 15.469], [2.166, 5.531, 17.053], [7.106, 3.711, 16.687], [5.566, 6.077, 15.243], [11.471, 5.863, 14.977], [6.191, 5.539, 17.052], [2.036, 8.163, 16.636], [5.213, 10.346, 17.022]]}, "run_times": ["melt and quench of 2 cells with the learned potential PET-MAD, 64 runs (172 atoms): 2,144 to 6,633 s each on 4 vCPUs (AMD EPYC, Intel Xeon).", "r²SCAN relaxation, 127 runs (172 atoms): 118 to 975 s each on 16 vCPUs (AMD EPYC, Intel Xeon).", "HSE06 single point, 4 runs (172 atoms): 532 to 841 s each on 16 vCPUs (AMD EPYC)."]}